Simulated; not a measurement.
{"step": "SiICH2CHCH2* → CH2CHCH2* + SiI*", "face": "CoSi(100)", "about": "Part of a network of reactions for the thermal atomic layer deposition of CoSi on itself. The slab was cut from the crystal at rev-vdW-DF2's lattice (a = 4.419 Å), and is 7.5 Å thick, with its lowest 50% of atoms held and Co and Si outermost. In rev-vdW-DF2 it had the lowest surface energy, by only 1 to 3%, of 29 endings of 6 low-index faces that aren't polar, each in its smallest cell, at chemical potentials midway between those of the film's equilibria with its two neighbouring solids. In rev-vdW-DF2's tests of this slab with Cl, CO and an adatom, a finer k-mesh than the energies' moved an energy of adsorption by up to 0.008 eV (0.5%), a wider cell (where the site was the same) by 0.005 eV (0.3%), and more held layers by 0.01 eV (0.7%), where the percentages are of those energies' mean size. The clean slab has no moment in rev-vdW-DF2, but r²SCAN+rVV10 has a magnetic state that is 20 meV an atom lower, which isn't used.", "method": "Plane-wave PAW DFT in our DFT code. rev-vdW-DF2 made the structures and vibrations, from starts that learned potentials proposed, and r²SCAN+rVV10, optB88-vdW and RPBE are single points on those structures. optB88-vdW is close kin to rev-vdW-DF2, so their agreement shows little, and RPBE has no dispersion, so it binds large fragments too weakly. A star marks what is adsorbed. Each fragment is alone in its cell on a clean face, where a film that grows is crowded and rough. Energies are electronic, with no zero-point energy unless they say so. The slab is Co48Si48, with its lowest 48 atoms held, in a cell of 1.17 nm² by 25 Å, with a dipole correction. Its k-mesh is 2×2 shifted for structures and 3×3 for energies, which are extrapolated from a Gaussian smearing of 0.2 eV. Each energy had a search for lower electronic states. rev-vdW-DF2's also tested for a magnet, and the other methods have spin only where it found one. Wavenumbers are with the slab held still, so by the reduced mass the stretch of a bond to one of its atoms is too low, by up to about half where that atom is much the lighter. Reactants and products are each at their lowest found, and apart, from runs that aren't among those timed here. Atoms count as bonded within 1.22 times the sum of their covalent radii plus 0.1 Å, and hollows of different stacking aren't told apart.", "search": "The learned potential PET-MAD began 18 scans and 40 guesses with the bonds half made, and refined the lowest, which it also tried at 24 other places. Another learned potential climbed from 32 copies of the lowest tops. DFT tried 2 of the lowest paths, and a lower one may exist. Moves between sites and conformers are taken to be faster than the step. One calculator jumped between all these structures, which is the likely cause of any warning on its trajectory's energy.", "known_errors": ["Against 15 barriers of small molecules on Ru, Rh, Ir and NiAl, derived from measurements (three are those of functionals that match molecular beams, one of them RPBE), the mean absolute error was 0.41 eV (46% of the mean size) in rev-vdW-DF2, 0.50 (55%) in r²SCAN+rVV10, 0.35 (39%) in optB88-vdW and 0.16 (18%) in RPBE. On average rev-vdW-DF2 put the 7 from the gas 0.56 eV (77%) too low, the 5 splittings on the surface 0.29 eV (31%) too low and the 3 recombinations 0.28 eV (22%) too high. In rev-vdW-DF2, 29 differences between them of over 0.2 eV (0.87 on average) were 58% off, and 86% had the right sign. So rev-vdW-DF2 missed our pass mark (0.2 eV and 25%, with differences under 50% off and 85% right in sign). RPBE met it. Trends between faces are barely tested. No measured case had a halogen, a precursor or a large ligand, or was on Mo or a silicide.", "A random 162 steps were searched again on PET-MAD alone, about three times as hard and from another seed. In rev-vdW-DF2 its top was over 0.1 eV lower (about 14% of a typical barrier) in 24, and that much higher in 11. Only 10 of the lower ones were converged saddles that lead to the products, and those were at most 0.5 eV lower.", "As a test of the program alone, VASP made r²SCAN+rVV10 single points on the same structures for 1099 steps of smaller fragments without spin. Its barriers differed from our DFT code's by a mean 0.004 eV (0.6% of their mean size), and by at most 0.03."], "outcome": "The top is a saddle that was converged on DFT's forces, with a negative curvature along its mode. DFT relaxations from its two sides gave the structures before and after it. Those could stop at 0.05 eV/Å, so either may be a shelf and no true minimum.", "top_above_the_reactants_eV": {"rev-vdW-DF2": 0.96, "r²SCAN+rVV10": 1.01, "optB88-vdW": 0.98, "RPBE": 1.01, "range": "0.05 eV, 5% of their mean size (0.05 eV without RPBE)"}, "reaction_energy_eV": {"rev-vdW-DF2": 0.21, "r²SCAN+rVV10": 0.25, "optB88-vdW": 0.16, "RPBE": 0.15, "range": "0.10 eV, 52% of their mean size (0.09 eV without RPBE)", "signs": "agree"}, "rates": {"about": "By transition-state theory, at kT/h over the highest in free energy of the top and the two sides, with no tunnelling, diffusion or count of equivalent paths. Where two fragments meet, a constant is per site, and is to be multiplied by both coverages. The adsorbate's atoms vibrate harmonically on a rigid slab, with imaginary modes and those under 50 cm⁻¹ raised to that, which understates the entropy of what is loosely bound.", "°C": [200, 300, 400], "forward": {"rev-vdW-DF2_zero_point_change_to_the_top_eV": -0.05, "rev-vdW-DF2_prefactor_over_the_top_at_300_°C_per_s": "4.9e+12", "log10_rate_constant_per_s": {"rev-vdW-DF2": [2.8, 4.6, 5.8], "r²SCAN+rVV10": [2.4, 4.2, 5.5], "optB88-vdW": [2.7, 4.5, 5.7], "RPBE": [2.4, 4.2, 5.5], "range": [0.4, 0.4, 0.3], "range_without_RPBE": [0.4, 0.4, 0.3]}}, "backward": {"rev-vdW-DF2_zero_point_change_to_the_top_eV": -0.03, "rev-vdW-DF2_prefactor_over_the_top_at_300_°C_per_s": "2.7e+12", "log10_rate_constant_per_s": {"rev-vdW-DF2": [4.7, 6.0, 7.0], "r²SCAN+rVV10": [4.6, 6.0, 7.0], "optB88-vdW": [4.0, 5.5, 6.5], "RPBE": [3.5, 5.1, 6.2], "range": [1.2, 0.9, 0.8], "range_without_RPBE": [0.7, 0.5, 0.5]}}}, "in_rev-vdW-DF2": {"apart": {"SiICH2CHCH2*": "C to 1 Co (×2); Si to 2 Co and 2 Si; I to 1 Co and 1 Si", "CH2CHCH2*": "C to 1 Si; C to 1 Co (×2)", "SiI*": "Si to 2 Co and 3 Si; I to 1 Co"}, "along_the_path": {"before": {"eV_against_the_top_on_the_structures_mesh": -0.88, "parting_C6–Si9_Å": 1.94, "bonded": "C to 1 Co (×2); Si to 2 Co and 3 Si; I to 1 Co"}, "top": {"eV_against_the_top_on_the_structures_mesh": 0.0, "parting_C6–Si9_Å": 2.44, "bonded": "C to 1 Co (×2); C to 1 Si; Si to 2 Co and 3 Si; I to 1 Co"}, "after": {"eV_against_the_top_on_the_structures_mesh": -0.32, "parting_C6–Si9_Å": 3.13, "bonded": "C to 1 Co (×2); C to 1 Si; Si to 2 Co and 1 Si; I to 1 Co"}}, "at_the_top": {"bonds_to_the_slab_Å": {"C1–Co(s)": [2.08], "C4–Co(s)": [2.12], "C6–Si(s)": [2.21], "Si9–Co(s)": [2.24, 2.31], "Si9–Si(s)": [2.54, 2.72, 2.89], "I10–Co(s)": [2.61]}, "own_bonds_Å": {"C1–C4": 1.41, "C4–C6": 1.48, "Si9–I10": 2.74}, "bader_charge_e": -0.29, "bader_charges_e": {"C1": -0.13, "C4": -0.1, "C6": -0.46, "Si9": 0.55, "I10": -0.32}, "work_function_eV": {"clean": 4.79, "with_it": 4.52}, "d_band_centre_of_the_bonded_atoms_when_clean_eV": -1.12, "largest_move_of_a_slab_atom_Å": 0.17, "wavenumbers_cm-1": "232i 41 63 100 126 159 202 231 263 305 353 423 467 594 739 871 907 920 945 1022 1148 1203 1354 1399 1466 2920 2953 3016 3026 3102", "structure_Å": "C1 0.00 0.00 2.00; H2 1.08 0.01 2.16; H3 -0.52 0.94 2.22; C4 -0.70 -1.22 2.08; H5 -1.76 -1.21 2.32; C6 -0.01 -2.52 2.24; H7 1.08 -2.41 2.38; H8 -0.35 -3.13 3.10; Si9 -1.56 -4.15 1.27; I10 -0.32 -6.22 2.57; Co(s) -0.48 -0.61 0.06; Si(s) 0.55 -2.85 0.12; Co(s) -1.02 -4.38 -0.90; Si(s) -2.08 -2.09 -0.69; Si(s) -2.67 -5.99 -0.09; Co(s) -3.46 -3.78 0.02; Co(s) -0.49 -6.88 0.05"}}, "run_times": ["a search for a fragment's poses with the learned potential PET-MAD (106 atoms): 1,100 s on 16 vCPUs (AMD EPYC).", "a search for a step's saddles with the learned potential PET-MAD (106 atoms): 1,128 s on 16 vCPUs (Intel Xeon).", "rev-vdW-DF2 search for a saddle and its ends in our DFT code, with the learned potential PET-MAD choosing the steps (106 atoms): 923 s on 16 vCPUs (AMD EPYC).", "rev-vdW-DF2 relaxation of a slab in our DFT code (96 atoms): 26 s on 16 vCPUs (AMD EPYC).", "rev-vdW-DF2 single point on a slab in our DFT code, with a search for lower electronic states, 3 runs (96 to 106 atoms): 18 to 684 s each on 16 vCPUs (AMD EPYC).", "r²SCAN+rVV10 single point on a slab in our DFT code, with a search for lower electronic states, 2 runs (96 to 106 atoms): 141 to 173 s each on 16 vCPUs (AMD EPYC).", "optB88-vdW single point on a slab in our DFT code, with a search for lower electronic states, 2 runs (96 to 106 atoms): 42 to 58 s each on 16 vCPUs (AMD EPYC).", "RPBE single point on a slab in our DFT code, with a search for lower electronic states, 2 runs (96 to 106 atoms): 36 to 89 s each on 16 vCPUs (AMD EPYC).", "searches for saddles and their ends with a learned potential, and not DFT (106 atoms): 20 s on one shared H100.", "rev-vdW-DF2 force constants of an adsorbate by finite differences in our DFT code, 2 runs (106 atoms): 396 to 808 s each on 16 vCPUs (AMD EPYC)."]}